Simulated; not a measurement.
{"formula": "La2Pt3AuSb4", "space_group": "P-4m2", "property": "relaxed structure and formation energy", "method": {"name": "r²SCAN", "program": "our DFT code", "known_error": "On compounds other than oxides and halides in our tests, it missed measured formation enthalpies by 0.06 eV per atom and volumes by 1.6% on average. Its competing phases and elements may have used any of our builds. Put on one zero, their energies agreed within 0.13 meV per atom in nine of ten, but about one magnetic run in fifty ended in another state."}, "notes": ["A learned potential took the relaxation's first steps, and DFT finished it. No distortion of lower symmetry was looked for, except any that an order of spins or orbitals brings, so the crystal may be unstable against one.", "The values with spin–orbit coupling rest on a further run, with no atom moved. All the others leave it out. In our tests on six compounds, our DFT code and VASP differed by 0.01 eV per atom on average in the coupling's effect on the formation energy.", "The hull is built from a list of measured and predicted phases of these elements, in the same method. Most of those were relaxed by a learned potential and then loosely by DFT, which in a few left the potential's cell as it was.", "In our tests the cohesive energies of 22 transition metals missed by 0.4 eV per atom on average, and a compound carries its elements' errors in proportion.", "The states at the Fermi level are averaged over about 0.1 eV.", "A label such as Pt1 counts that element's sites, in the structure's order.", "The formation energy is relative to double hcp La, fcc Pt, fcc Au and rhombohedral Sb.", "Our list of phases has no other structure of this formula, so none was compared."], "values": {"formation_energy_eV_per_atom": -0.905, "energy_above_hull_meV_per_atom": 67, "cohesive_energy_eV_per_atom": 4.76, "band_gap_eV": 0.0, "states_at_fermi_level_per_eV_per_atom": 0.28, "unenhanced_sommerfeld_coefficient_mJ_per_K2_per_mol_of_atoms": 0.65, "density_g_per_cm3": 10.95, "volume_Å3_per_atom": 23.46, "magnetic_order": "none", "formation_energy_with_spin_orbit_eV_per_atom": -0.885, "band_gap_with_spin_orbit_eV": 0.0, "states_at_fermi_level_with_spin_orbit_per_eV_per_atom": 0.28, "dimensions_of_bonding": 3, "is_polar": false, "nearest_neighbours_Å": {"Pt–Sb": 2.6, "Au–Sb": 2.74, "La–Pt": 3.44}, "neighbours": {"La": "7 Pt (2 at 3.44, 4 at 3.68 and 1 at 3.86 Å), 2 Au at 3.44 Å and 9 Sb (8 at 3.57 and 1 at 3.81 Å)", "Pt1": "4 Sb at 2.74 Å, 4 Au at 3.38 Å and 4 La at 3.44 Å", "Pt2": "5 Sb (1 at 2.60 and 4 at 2.68 Å) and 5 La (4 at 3.68 and 1 at 3.86 Å)", "Au": "4 Sb at 2.74 Å, 4 Pt at 3.38 Å and 4 La at 3.44 Å", "Sb1 and Sb2": "4 Pt at 2.68 Å, 4 Sb at 3.38 Å and 4 La at 3.57 Å", "Sb3": "3 Pt (1 at 2.60 and 2 at 2.74 Å), 2 Au at 2.74 Å and 4 La at 3.57 Å [1 more La at 3.81 Å]"}, "lowest_mixture_of_other_formulas": [{"formula": "LaPtSb", "space_group": "P6_3mc", "share_of_atoms": 0.514, "formation_energy_eV_per_atom": -1.339, "structure_is_by_analogy": true}, {"formula": "PtSb2", "space_group": "Pa-3", "share_of_atoms": 0.343, "formation_energy_eV_per_atom": -0.53, "structure_is_from": "the Materials Project"}, {"formula": "La14Au51", "space_group": "P-6", "share_of_atoms": 0.1, "formation_energy_eV_per_atom": -0.712, "structure_is_from": "the Materials Project"}, {"formula": "LaPt2Au3", "space_group": "Imm2", "share_of_atoms": 0.043, "formation_energy_eV_per_atom": -0.707, "structure_is_by_analogy": true}], "energy_above_that_mixture_meV_per_atom": 67}, "structure": {"cell": {"a": 4.779, "c": 10.272}, "sites": [["La", "2g", 0, 0.5, 0.2415], ["Pt", "1a", 0, 0, 0], ["Pt", "2g", 0, 0.5, 0.6171], ["Au", "1b", 0.5, 0.5, 0], ["Sb", "1c", 0.5, 0.5, 0.5], ["Sb", "1d", 0, 0, 0.5], ["Sb", "2g", 0, 0.5, 0.8705]], "relaxed_in": "r²SCAN", "before_relaxation": {"source": "a calculated one from the Alexandria database", "space_group": "P-4m2", "cell": {"a": 4.808, "c": 10.31}, "sites": [["La", "2g", 0, 0.5, 0.2406], ["Pt", "1a", 0, 0, 0], ["Pt", "2g", 0, 0.5, 0.6177], ["Au", "1b", 0.5, 0.5, 0], ["Sb", "1c", 0.5, 0.5, 0.5], ["Sb", "1d", 0, 0, 0.5], ["Sb", "2g", 0, 0.5, 0.8706]]}}, "notes_on_the_results": {"notes": ["No lower state came from starting with parallel spins."]}, "run_times": {"relaxation_and_ground_state": ["The learned potential PET-MAD, first guess at the structure, which DFT may not use (10 atoms): 12 s on 4 vCPUs (Intel Xeon).", "Our DFT code, r²SCAN single point, 5 runs (10 atoms): from 15 s (144 k-points, light settings) to 29 s (384 k-points) on 4 vCPUs (AMD EPYC), summing to 1.8 min.", "Our DFT code, r²SCAN relaxation (10 atoms, 192 k-points, 6 steps): 14 s on 16 vCPUs (AMD EPYC).", "Our DFT code, r²SCAN single point with band energies (10 atoms, 192 k-points, bands at 121 k-points): 15 s on 16 vCPUs (AMD EPYC).", "Our DFT code, r²SCAN single point with density of states (10 atoms, 72 k-points, 576-point k-mesh for the density of states): 19 s on 4 vCPUs (AMD EPYC).", "Our DFT code, r²SCAN+SOC single point with density of states (10 atoms, 72 k-points, 576-point k-mesh for the density of states): 35 s on 16 vCPUs (AMD EPYC).", "Together these used 26 vCPU-minutes."]}}